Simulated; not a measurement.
{"formula": "La5Sn2Te2", "space_group": "Cmce", "property": "electric field gradients and quadrupole couplings", "method": {"name": "r²SCAN+rVV10", "program": "dft", "known_error": "In our tests on 74 crystals, none a known magnet or with a U, 83 quadrupole couplings lay typically 10% from the measured ones, but small ones can be far off, and in four salts with nearly degenerate d orbitals Fe's Mössbauer splittings were mostly 1.6 to 3 times too large."}, "notes": ["The gradients are for atoms at rest. Vzz is the tensor's principal value of largest size. A coupling is the size of eQVzz/h, for the isotope's tabulated quadrupole moment Q (Stone, IAEA, INDC(NDS)-0833, 2021). A site's number counts its element's sites in the structure's order.", "Spin–orbit coupling is left out, which can move the gradients at and beside Sn and Te. In our tests it moved some heavy elements' by next to nothing, and Bi's in Bi₂Se₃ by over half.", "The gradients are those of the magnetic state, whose order, uneven filling of the orbitals or slight distortion can give a site a gradient or an asymmetry that the structure's symmetry forbids. Where it makes a site's atoms differ, the largest is given. An NQR line leaves out the hyperfine field of that order, which would split it."], "caution": "Some of these results are doubtful; see the notes after them.", "structure": {"cell": {"a": 16.215, "b": 8.508, "c": 8.534}, "sites": [["La", "4a", 0, 0, 0], ["La", "16g", 0.1344, 0.1714, 0.3315], ["Sn", "8f", 0, 0.1276, 0.6278], ["Te", "8d", 0.203, 0, 0]], "relaxed_in": "r²SCAN+rVV10", "starting_structure": "a calculated one from the Alexandria database"}, "values": {"sites": {"La1": {"Vzz_1e21_V_per_m2": 9.77, "asymmetry": 0.11, "Vzz_axis": "along a (towards a neighbouring Te)", "isotope": "139La", "quadrupole_coupling_size_MHz": 48.6, "highest_NQR_line_MHz": 10.4}, "La2": {"Vzz_1e21_V_per_m2": 3.87, "asymmetry": 0.55, "Vzz_axis": "at 89° to its shortest bond (to Sn)", "isotope": "139La", "quadrupole_coupling_size_MHz": 19.3, "highest_NQR_line_MHz": 4.01}, "Sn": {"Vzz_1e21_V_per_m2": 13.1, "asymmetry": 0.22}, "Te": {"Vzz_1e21_V_per_m2": -2.49, "asymmetry": 0.53}}}, "ground_state": {"method": "r²SCAN+rVV10", "program": "dft", "energy_above_hull_meV_per_atom": 31, "magnetic_order": "antiferromagnetic"}, "notes_on_the_results": {"notes": ["At Sn and Te, a coarser mesh of k-points may change the gradient by up to a quarter, or by 0.04 × 10²¹ V/m² where it is small.", "The remaining notes are on the crystal's structure and ground state.", "Only some starts reach its moments, and DFT often gives such a metal moments that the real one lacks, so this one's may not be real."]}, "run_times": {"this_property": ["r²SCAN+rVV10 single point with electric field gradients, 2 runs (36 atoms, spin-polarised): 4.2 min (48 k-points) and 6.5 min (100 k-points) on 16 vCPUs (AMD EPYC)."]}}